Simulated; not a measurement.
{"formula": "Y2Pt2Sn", "space_group": "C2/c", "property": "core-level shift in X-ray photoemission", "of": {"line": "Pt 4f", "reference": "platinum, in space group 225"}, "method": {"name": "r²SCAN without spin–orbit coupling, with a core electron lifted to the Fermi level on one atom in a supercell of 40 atoms, and the valence electrons relaxed (ΔSCF). Our own script subtracts the reference crystal's result", "program": "VASP 6.6.1", "known_error": "In our tests on 43 lines of metals it missed the measured shifts by 0.3 eV on average, and Pd's and Pt's in intermetallics were about 0.6 too high."}, "notes": ["A positive shift is a higher binding energy than the reference's. The initial-state part is from the level's depth in the ground state, and the screening part is positive where the hole is screened less well than in the reference. Satellites, vibrations and surfaces are left out.", "The level's depth is from the crystal's own cell, and the screening part from two runs of the supercell with the same settings, with the hole and without. There the hole's atom is a species of its own, and the others may have softer PAW files.", "The reference was calculated at its measured structure."], "values": {"binding_energy_from_the_fermi_level_eV": 71.99, "binding_energy_shift_eV": 0.92, "initial_state_part_eV": 0.24, "screening_part_eV": 0.67, "counted_from": "the Fermi level", "reference_counted_from": "the Fermi level"}, "structure": {"cell": {"a": 9.972, "b": 5.572, "c": 8.155, "beta": 105.46}, "sites": [["Y", "8f", 0.1512, 0.1537, 0.1522], ["Pt", "8f", 0.1344, 0.3676, 0.4952], ["Sn", "4e", 0, 0.6869, 0.25]], "relaxed_in": "r²SCAN", "starting_structure": "a calculated one from the Alexandria database"}, "ground_state": {"method": "r²SCAN", "program": "our DFT code", "energy_above_hull_meV_per_atom": 69, "magnetic_order": "none"}, "run_times": {"this_property": ["VASP, r²SCAN ground state with its core levels, 2 runs: 17 s (1 atom, 24×24×24 k-mesh) and 6.9 min (10 atoms, 405 k-points) on 16 vCPUs (AMD EPYC).", "VASP, r²SCAN ΔSCF core-level binding energy from a ground state and a core-hole run, 2 runs: 4.8 min (27 atoms, 4×4×4 k-mesh) and 17 min (40 atoms, 32 k-points) on 16 vCPUs (AMD EPYC).", "Together these used 7.8 vCPU-hours.", "Its runs, timed or not, include those on its reference."]}}